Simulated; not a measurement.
{"formula": "Ti2PtZn", "space_group": "I4/mmm", "property": "electric field gradients and quadrupole couplings", "method": {"name": "r²SCAN", "program": "our DFT code", "known_error": "These runs use our DFT code's usual PAW data, as the ground state did."}, "notes": ["The gradients are for atoms at rest. Vzz is the tensor's principal value of largest size. A coupling is the size of eQVzz/h, for the isotope's tabulated quadrupole moment Q (Stone, IAEA, INDC(NDS)-0833, 2021).", "Spin–orbit coupling is left out, which can move the gradients at and beside Pt. In our tests it moved some heavy elements' by next to nothing, and Bi's in Bi₂Se₃ by over half.", "We haven't compared a gradient at Pt with measurement, so the known error doesn't cover it.", "The gradients are those of the magnetic state, whose order, uneven filling of the orbitals or slight distortion can give a site a gradient or an asymmetry that the structure's symmetry forbids. Where it makes a site's atoms differ, the largest is given. An NQR line leaves out the hyperfine field of that order, which would split it.", "The remaining notes are on the crystal's structure and ground state.", "r²SCAN can give a metal moments that are too large, or that the real one lacks, and can choose the wrong order."], "caution": "Some of these results are doubtful; see the notes after them.", "values": {"sites": {"Ti": {"Vzz_1e21_V_per_m2": 1.29, "asymmetry": 0.0, "isotope": "49Ti", "quadrupole_coupling_size_MHz": 7.69, "highest_NQR_line_MHz": 1.65}, "Pt": {"Vzz_1e21_V_per_m2": -27.3, "asymmetry": 0.0, "Vzz_axis": "along c"}, "Zn": {"Vzz_1e21_V_per_m2": -3.97, "asymmetry": 0.0, "isotope": "67Zn", "quadrupole_coupling_size_MHz": 11.7, "highest_NQR_line_MHz": 3.51}}}, "structure": {"cell": {"a": 3.949, "c": 7.887}, "sites": [["Ti", "4d", 0, 0.5, 0.25], ["Pt", "2a", 0, 0, 0], ["Zn", "2b", 0, 0, 0.5]], "relaxed_in": "r²SCAN", "starting_structure": "a calculated one from the Open Quantum Materials Database"}, "ground_state": {"method": "r²SCAN", "program": "our DFT code", "energy_above_hull_meV_per_atom": 64, "magnetic_order": "antiferromagnetic"}, "repeats": [{"of": "a calculation of field gradients", "report": ["Electric field gradients at Pt, by VASP in r²SCAN, for the crystal at rest. Vzz is the tensor's principal value of largest size, in 10²¹ V/m², and η its asymmetry. Every atom is held where it was in our DFT code's calculation of the field gradients.", "Pt: Vzz = −30.0 along c and η = 0.", "Vzz at other sites: Ti +1.29, Zn −3.83.", "Spin–orbit coupling is left out, which can move the gradients at and beside Pt.", "The number of sites follows from the structure, which the repeat holds, so it isn't checked.", "In our repeats of about 150 crystals, VASP's gradients of over 10²¹ V/m² at Os to Hg differed in size from those of our DFT code by a median 19%, and were the larger four times in five."]}], "notes_on_the_results": {"notes": ["By Löwdin's projections in our DFT code, Pt's d orbitals hold 9.01 electrons, and dxy + dx²−y² − (dxz + dyz)/2 − dz² is +0.04, with z along the axis of Vzz. These counts move charge from anions to cations, so they compare only between sites with like neighbours, and to about 0.03 electron. A positive imbalance makes Vzz more positive, but uneven p orbitals, which aren't counted, often outweigh it.", "The gradient at Pt is what is left of large parts that cancel.", "At Ti and Zn, a coarser mesh of k-points may change the gradient by up to a quarter, or by 0.04 × 10²¹ V/m² where it is small."]}, "run_times": {"this_property": ["Our DFT code, r²SCAN single point with electric field gradients (8 atoms, 3,150 k-points, spin-polarised): 41 s on 16 vCPUs (Intel Xeon).", "Our DFT code, r²SCAN single point with electric field gradients on a coarser k-mesh as a check (8 atoms, 1,536 k-points, spin-polarised): 83 s on 4 vCPUs (Intel Xeon).", "Our DFT code, r²SCAN single point (8 atoms, 1,728 k-points, spin-polarised): 34 s on 16 vCPUs (Intel Xeon).", "Together these used 26 vCPU-minutes."]}}